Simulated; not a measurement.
{"formula": "RbK3Mo2O8", "space_group": "P-3m1", "property": "orbital make-up of the electronic states", "method": {"name": "r²SCAN, with Löwdin's projections of the states", "program": "our DFT code", "known_error": "In our tests on 61 crystals, our DFT code and VASP agreed within 0.05 eV on a centre and 1 point on a share nine times in ten, but another choice of orbitals often changes a share by 10 to 60% of itself, and typically moves a centre by 0.1 eV, or by 0.3 for an early metal's d and 0.7 for a metal's p."}, "notes": ["Our DFT code projects the states on free atoms' orbitals, made orthogonal by Löwdin's method, and our own script averages over energy, so counts and shares are approximate.", "A shell's centre is the mean energy of the middle 80% of its filled states, over all its element's atoms, and its marks are the means around their 10% and 90% points. Its count includes its share of the bonds, so a formally empty shell has one too.", "What a shell has below the lowest energy that is counted, as in the 2s bands of N, O and F, is left out, so its count can be short.", "Energies are from the valence-band top, and states are counted down to −12 eV, or −17 for Rb 4p and K 3p. A shell may have gaps between its marks, so its centre is a mean and needn't be a level. Weight in a distant band can pull a mark far out, and the centre too.", "The shares of the highest filled and the lowest empty state are means over any states that are degenerate with them. Those within 0.3 eV can differ, since a flatter band nearby can outweigh that state.", "The rest of the states lies in shells that aren't named, such as most elements' outer s, or in no orbital, as between the atoms. Most metals' empty p shells aren't projected on, so their neighbours' counts and shares take in part of that weight.", "These states are calculated without spin–orbit coupling, which would split Rb 4p.", "The remaining notes are on the crystal's structure and ground state.", "In a wide-gap oxide of Ti, V, Nb, Ta, Mo or W, the gap in r²SCAN is typically 0 to 15% below the measured edge of absorption, by our tests."], "structure": {"cell": {"a": 6.233, "c": 8.288}, "sites": [["Rb", "1a", 0, 0, 0], ["K", "1b", 0, 0, 0.5], ["K", "2d", "1/3", "2/3", 0.1809], ["Mo", "2d", "1/3", "2/3", 0.6917], ["O", "2d", "1/3", "2/3", 0.4799], ["O", "6i", 0.1799, 0.8201, 0.7676]], "relaxed_in": "r²SCAN", "starting_structure": "a calculated one from the Alexandria database"}, "values": {"filled_shells": {"Rb 4p": {"electrons_per_atom": 6.0, "centre_eV": -7.93, "lower_mark_eV": -8.0, "upper_mark_eV": -7.3}, "K 3p": {"electrons_per_atom": 6.0, "centre_eV": -11.42, "lower_mark_eV": -11.7, "upper_mark_eV": -10.9}, "Mo 4d": {"electrons_per_atom": 3.5, "centre_eV": -2.94, "lower_mark_eV": -3.2, "upper_mark_eV": -2.8}, "O 2p": {"electrons_per_atom": 4.9, "centre_eV": -1.22, "lower_mark_eV": -3.1, "upper_mark_eV": -0.1}}, "shares_within_0.3_eV_of_the_valence_band_top_percent": {"O 2p": 98, "the rest": 2}, "shares_within_0.3_eV_of_the_conduction_band_bottom_percent": {"Mo 4d": 51, "O 2p": 34, "the rest": 14}, "shares_of_the_highest_filled_state_percent": {"O 2p": 98, "the rest": 1}, "shares_of_the_lowest_empty_state_percent": {"Mo 4d": 51, "O 2p": 31, "the rest": 19}}, "ground_state": {"method": "r²SCAN", "program": "our DFT code", "energy_above_hull_meV_per_atom": 53, "magnetic_order": "none"}, "notes_on_the_results": {"notes": ["The highest energy at which Rb 4p holds most of the states is −7.76 eV, and the next band begins 4.40 eV above that. The highest energy at which K 3p holds most of the states is −10.81 eV, and the next band begins 2.80 eV above that."]}, "run_times": {"this_property": ["Our DFT code, r²SCAN single point with density of states (14 atoms, 75 k-points, 847-point k-mesh for the density of states): 21 s on 16 vCPUs (Intel Xeon)."]}}